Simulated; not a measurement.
{"formula": "V2CoIrSi2", "space_group": "Pm", "property": "relaxed structure and formation energy", "method": {"name": "r²SCAN", "program": "dft", "known_error": "On alloys and other crystals with few anions or none in our tests, it missed measured formation enthalpies by 0.05 eV per atom and volumes by 1.5% on average. Its competing phases and elements may have used any of our builds. Put on one zero, their energies agreed within 0.13 meV per atom in nine of ten, but about one magnetic run in fifty ended in another state."}, "notes": ["A learned potential took the relaxation's first steps, and DFT finished it. No distortion of lower symmetry was looked for, except any that an order of spins or orbitals brings, so the crystal may be unstable against one.", "The values with spin–orbit coupling rest on a further run, with no atom moved. All the others leave it out.", "The hull is built from a list of measured and predicted phases of these elements, in the same method. Most of those were relaxed by a learned potential and then loosely by DFT, which in a few left the potential's cell as it was.", "In our tests the cohesive energies of 22 transition metals missed by 0.4 eV per atom on average, and a compound carries its elements' errors in proportion.", "A label such as V1 counts that element's sites, in the structure's order.", "Our list of phases has no other structure of this formula, so none was compared.", "r²SCAN puts the magnetic metals Cr, Fe and Co too low in energy beside many of their compounds, so one that has been made can seem unstable, most of all where that element is among its competing phases. In our tests, the formation energies of CoSb, Co₂P, Zr₂Co, HfCo₂, FeGe, FeSi and Cr₃Si lay about 0.1 to 0.2 eV per atom above measured ones, but those of Pt's alloys with Cr or Fe (CrPt₃, FePt, FePt₃ and Fe₃Pt) lay about as far below.", "In an intermetallic compound, boride, carbide or silicide of a transition metal, the gap in r²SCAN can be too wide as well as too narrow."], "caution": "Some of these results are doubtful; see the notes after them.", "values": {"formation_energy_eV_per_atom": -0.605, "energy_above_hull_meV_per_atom": 65, "cohesive_energy_eV_per_atom": 5.69, "band_gap_eV": 0.49, "gap_is_direct": false, "least_direct_gap_eV": 0.52, "density_g_per_cm3": 7.92, "volume_Å3_per_atom": 14.3, "magnetic_order": "none", "formation_energy_with_spin_orbit_eV_per_atom": -0.604, "band_gap_with_spin_orbit_eV": 0.44, "least_direct_gap_with_spin_orbit_eV": 0.44, "dimensions_of_bonding": 3, "is_polar": true, "nearest_neighbours_Å": {"V–Co": 2.29, "Co–Si": 2.32, "Ir–Si": 2.43, "V–Ir": 2.43}, "neighbours": {"V1": "4 Co (1 at 2.34, 2 at 2.39 and 1 at 2.40 Å) and 6 Si (1 at 2.70 and 5 at 2.72 Å)", "V2, V5 and V8": "2 Co at 2.34 to 2.36 Å, 2 Ir at 2.46 to 2.51 Å and 6 Si at 2.63 to 2.98 Å", "V3, V4 and V6": "1 Co at 2.29 to 2.33 Å, 3 Ir at 2.43 to 2.49 Å and 6 Si at 2.69 to 2.94 Å", "V7": "3 Co (2 at 2.37 and 1 at 2.38 Å), 1 Ir at 2.45 Å and 6 Si at 2.68 to 2.85 Å", "Co1, Co2, Co3 and Co4": "4 V at 2.29 to 2.40 Å and 4 Si at 2.32 to 2.40 Å", "Ir1, Ir2, Ir3 and Ir4": "4 V at 2.43 to 2.51 Å and 4 Si at 2.43 to 2.48 Å", "Si1": "1 Co at 2.36 Å, 3 Ir (2 at 2.44 and 1 at 2.45 Å) and 6 V (1 at 2.69, 2 at 2.73 and 3 at 2.91 Å)", "Si2 and Si8": "3 Co at 2.37 to 2.40 Å, 1 Ir at 2.47 to 2.48 Å and 6 V at 2.68 to 2.78 Å", "Si3, Si4 and Si6": "2 Co at 2.33 to 2.38 Å, 2 Ir at 2.44 to 2.45 Å and 6 V at 2.63 to 2.98 Å", "Si5": "3 Co (1 at 2.32 and 2 at 2.38 Å), 1 Ir at 2.44 Å and 6 V at 2.65 to 2.85 Å", "Si7": "4 Ir (1 at 2.43 and 3 at 2.44 Å) and 6 V at 2.81 to 2.89 Å"}, "shortest_distances_of_other_pairs_Å": {"V–V": 3.76, "Si–Si": 3.77, "Co–Co": 3.85, "Co–Ir": 3.86, "Ir–Ir": 3.9}, "lowest_mixture_of_other_formulas": [{"formula": "VCoSi", "space_group": "Pnma", "share_of_atoms": 0.5, "formation_energy_eV_per_atom": -0.542, "structure_is_from": "the Materials Project"}, {"formula": "VIrSi", "space_group": "Pnma", "share_of_atoms": 0.5, "formation_energy_eV_per_atom": -0.799, "structure_is_by_analogy": true}], "energy_above_that_mixture_meV_per_atom": 65}, "structure": {"cell": {"a": 6.819, "b": 3.918, "c": 13.028, "beta": 99.68}, "sites": [["V", "1a", 0, 0, 0], ["V", "1a", 0.237, 0, 0.749], ["V", "1a", 0.4857, 0, 0.5031], ["V", "1a", 0.7448, 0, 0.2402], ["V", "1b", 0.0113, 0.5, 0.5061], ["V", "1b", 0.2445, 0.5, 0.2396], ["V", "1b", 0.5037, 0.5, 0.0068], ["V", "1b", 0.7666, 0.5, 0.7592], ["Co", "1a", 0.1857, 0, 0.5662], ["Co", "1a", 0.6882, 0, 0.0617], ["Co", "1a", 0.9418, 0, 0.8177], ["Co", "1b", 0.1859, 0.5, 0.06], ["Ir", "1a", 0.4328, 0, 0.3093], ["Ir", "1b", 0.4384, 0.5, 0.8161], ["Ir", "1b", 0.688, 0.5, 0.5677], ["Ir", "1b", 0.936, 0.5, 0.3109], ["Si", "1a", 0.1239, 0, 0.3822], ["Si", "1a", 0.3704, 0, 0.1169], ["Si", "1a", 0.6366, 0, 0.8806], ["Si", "1a", 0.8835, 0, 0.632], ["Si", "1b", 0.1209, 0.5, 0.8795], ["Si", "1b", 0.3656, 0.5, 0.6264], ["Si", "1b", 0.624, 0.5, 0.3777], ["Si", "1b", 0.8737, 0.5, 0.1176]], "relaxed_in": "r²SCAN", "before_relaxation": {"source": "a calculated one from the Open Quantum Materials Database", "space_group": "Pm", "cell": {"a": 6.845, "b": 3.932, "c": 13.078, "beta": 99.67}, "sites": [["V", "1a", 0, 0, 0], ["V", "1a", 0.2373, 0, 0.7489], ["V", "1a", 0.4875, 0, 0.5029], ["V", "1a", 0.7464, 0, 0.2403], ["V", "1b", 0.0128, 0.5, 0.5059], ["V", "1b", 0.246, 0.5, 0.2396], ["V", "1b", 0.5036, 0.5, 0.0066], ["V", "1b", 0.7663, 0.5, 0.7589], ["Co", "1a", 0.1872, 0, 0.566], ["Co", "1a", 0.6885, 0, 0.0618], ["Co", "1a", 0.9415, 0, 0.8174], ["Co", "1b", 0.1861, 0.5, 0.0599], ["Ir", "1a", 0.4343, 0, 0.3091], ["Ir", "1b", 0.4382, 0.5, 0.8159], ["Ir", "1b", 0.6895, 0.5, 0.5675], ["Ir", "1b", 0.9379, 0.5, 0.3108], ["Si", "1a", 0.126, 0, 0.3824], ["Si", "1a", 0.3709, 0, 0.1168], ["Si", "1a", 0.6368, 0, 0.8806], ["Si", "1a", 0.8851, 0, 0.6318], ["Si", "1b", 0.1201, 0.5, 0.8793], ["Si", "1b", 0.3666, 0.5, 0.6261], ["Si", "1b", 0.6258, 0.5, 0.3776], ["Si", "1b", 0.874, 0.5, 0.1175]]}}, "notes_on_the_results": {"notes": ["With a gap as narrow as this crystal's, r²SCAN can put the wrong valley lowest, as it does in Ge.", "The formation energy is relative to bcc V, ferromagnetic fcc Co (lower in r²SCAN than its usual form), fcc Ir and diamond Si.", "No moments survive from a start with parallel spins.", "The band gap is indirect, from the zone-boundary point k = (0, 0.5, 0) to Γ. The least direct gap lies at Γ. Here k is in the reciprocal axes of the conventional cell."]}, "run_times": {"relaxation_and_ground_state": ["The learned potential PET-OMat, first guess at the structure, which DFT may not use (24 atoms): 7 s on 4 vCPUs (Intel Xeon).", "r²SCAN single point, 2 runs (24 atoms): 43 s (40 k-points) and 57 s (30 k-points, spin-polarised) on 4 vCPUs (AMD EPYC).", "r²SCAN single point, 2 runs (24 atoms): 21 s (120 k-points) and 27 s (144 k-points) on 16 vCPUs (AMD EPYC).", "r²SCAN relaxation (24 atoms, 60 k-points, 5 steps): 24 s on 16 vCPUs (AMD EPYC).", "r²SCAN single point with band energies, 2 runs (24 atoms, 70 k-points): 16 s (bands at 15 k-points) and 40 s (bands at 100 k-points) on 16 vCPUs (AMD EPYC).", "r²SCAN+SOC single point with band energies (24 atoms, 40 k-points, bands at 11 k-points): 51 s on 16 vCPUs (AMD EPYC).", "Together these used 55 vCPU-minutes."]}}